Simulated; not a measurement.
{"series": "Ions by the loss of X from Hf(SMe)X3, in the gas", "what_changes": "the ligand X", "about": "These values are gathered from the members' own records, and the series may have further members that aren't given here. A pair of members is compared in the methods that have both. The methods disagree on it if two put it in opposite orders, each by more than any stated margin, and it's otherwise too close to tell if one is within that margin. Signs are counted likewise. A percentage is null where the mean size is within the margin. Agreement between methods doesn't show that they're right.", "quantities": [{"quantity": "the threshold at 0 K of dissociative attachment, with the electron on what is lost, in eV", "methods_and_checks": ["A threshold is the least energy that an electron has to bring for the parts at rest, with no barrier or resonance calculated, and a negative one means that the step gives out energy. Single points in PySCF, in a triple-zeta basis with diffuse functions (quadruple zeta for CCSD(T)), on ωB97X-D3(BJ) structures, with a shared spin–orbit shift and, unless the value is vertical, zero-point energy. A member may never have been made. Each ion has the lowest form that any start reached. Other isomers weren't searched for, and may lie lower. Thresholds of attachment aren't checked against measurements."], "members": [{"member": "e⁻ + HfCl3(SMe) → HfCl2(SMe) + Cl⁻ (X = Cl)", "ωB97M-V": 1.74, "PBE0-D3(BJ)": 1.74, "r²SCAN-D4": 1.75, "B2GP-PLYP-D3(BJ)": 1.86, "CCSD(T)": 1.76}, {"member": "e⁻ + Hf(NMe2)3(SMe) → Hf(NMe2)2(SMe) + NMe2⁻ (X = NMe2, dimethylamido)", "ωB97M-V": 3.77, "PBE0-D3(BJ)": 3.65, "r²SCAN-D4": 3.54, "B2GP-PLYP-D3(BJ)": 3.84}, {"member": "e⁻ + Hf(OMe)3(SMe) → Hf(OMe)2(SMe) + OCH3⁻ (X = OMe, methoxo)", "ωB97M-V": 3.73, "PBE0-D3(BJ)": 3.61, "r²SCAN-D4": 3.58, "B2GP-PLYP-D3(BJ)": 3.79}], "agreement": {"margin": 0.05, "all methods": {"on_each_member's_sign": {"agree": 3, "disagree": 0}, "on_each_pair's_order": {"agree": 2, "disagree": 0, "too_close_to_tell": 1}}, "PBE0-D3(BJ) against ωB97M-V": {"on_each_member's_sign": {"agree": 3, "disagree": 0}, "on_each_pair's_order": {"agree": 2, "disagree": 0, "too_close_to_tell": 1}, "mean_difference": -0.08, "mean_absolute_difference_as_percent_of_the_mean_size": 2.6, "mean_absolute_difference_in_changes_between_members_as_percent_of_their_mean_size": 5.9}, "r²SCAN-D4 against ωB97M-V": {"on_each_member's_sign": {"agree": 3, "disagree": 0}, "on_each_pair's_order": {"agree": 2, "disagree": 0, "too_close_to_tell": 1}, "mean_difference": -0.123, "mean_absolute_difference_as_percent_of_the_mean_size": 4.2, "mean_absolute_difference_in_changes_between_members_as_percent_of_their_mean_size": 11.8}, "B2GP-PLYP-D3(BJ) against ωB97M-V": {"on_each_member's_sign": {"agree": 3, "disagree": 0}, "on_each_pair's_order": {"agree": 2, "disagree": 0, "too_close_to_tell": 1}, "mean_difference": 0.0833, "mean_absolute_difference_as_percent_of_the_mean_size": 2.7, "mean_absolute_difference_in_changes_between_members_as_percent_of_their_mean_size": 3.0}}}, {"quantity": "the threshold at 0 K of dissociative ionisation, in eV", "methods_and_checks": ["A threshold is the least energy that an electron has to bring for the parts at rest, with no barrier or resonance calculated, and a negative one means that the step gives out energy. Single points in PySCF, in a triple-zeta basis with diffuse functions (quadruple zeta for CCSD(T)), on ωB97X-D3(BJ) structures, with a shared spin–orbit shift and, unless the value is vertical, zero-point energy. A member may never have been made. Each ion has the lowest form that any start reached. Other isomers weren't searched for, and may lie lower. The check that follows covers only the members that are marked as within it. On 16 measured thresholds of dissociative ionisation (of halomethanes, three hydrides and three carbonyls), ωB97M-V is off by a mean of 0.25 eV (2.1%), which passes the limit of 3% that was set beforehand, as do its trends."], "members": [{"member": "e⁻ + HfCl3(SMe) → HfCl2(SMe)⁺ (rearranged) + Cl + 2 e⁻ (X = Cl)", "note": "HfCl2(SMe)⁺ has 1 new Hf–H contact at a bonding distance (2.32 Å). So this value isn't comparable with an intact ion's.", "ωB97M-V": 12.49, "PBE0-D3(BJ)": 12.41, "r²SCAN-D4": 12.49, "B2GP-PLYP-D3(BJ)": 12.49, "CCSD(T)": 12.48}, {"member": "e⁻ + Hf(NMe2)3(SMe) → Hf(NMe2)2(SMe)⁺ + NMe2 + 2 e⁻ (X = NMe2, dimethylamido)", "ωB97M-V": 9.81, "PBE0-D3(BJ)": 9.61, "r²SCAN-D4": 9.52, "B2GP-PLYP-D3(BJ)": 9.8}, {"member": "e⁻ + Hf(OMe)3(SMe) → Hf(OMe)2(SMe)⁺ + OCH3 + 2 e⁻ (X = OMe, methoxo)", "ωB97M-V": 11.23, "PBE0-D3(BJ)": 11.0, "r²SCAN-D4": 11.01, "B2GP-PLYP-D3(BJ)": 11.26}], "agreement": {"margin": 0.05, "all methods": {"on_each_member's_sign": {"agree": 3, "disagree": 0}, "on_each_pair's_order": {"agree": 3, "disagree": 0}}, "PBE0-D3(BJ) against ωB97M-V": {"on_each_member's_sign": {"agree": 3, "disagree": 0}, "on_each_pair's_order": {"agree": 3, "disagree": 0}, "mean_difference": -0.17, "mean_absolute_difference_as_percent_of_the_mean_size": 1.5, "mean_absolute_difference_in_changes_between_members_as_percent_of_their_mean_size": 5.6}, "r²SCAN-D4 against ωB97M-V": {"on_each_member's_sign": {"agree": 3, "disagree": 0}, "on_each_pair's_order": {"agree": 3, "disagree": 0}, "mean_difference": -0.17, "mean_absolute_difference_as_percent_of_the_mean_size": 1.5, "mean_absolute_difference_in_changes_between_members_as_percent_of_their_mean_size": 10.8}, "B2GP-PLYP-D3(BJ) against ωB97M-V": {"on_each_member's_sign": {"agree": 3, "disagree": 0}, "on_each_pair's_order": {"agree": 3, "disagree": 0}, "mean_difference": 0.00667, "mean_absolute_difference_as_percent_of_the_mean_size": 0.1, "mean_absolute_difference_in_changes_between_members_as_percent_of_their_mean_size": 1.5}}}, {"quantity": "the threshold at 0 K of dissociative attachment, with the electron on what remains, in eV", "methods_and_checks": ["A threshold is the least energy that an electron has to bring for the parts at rest, with no barrier or resonance calculated, and a negative one means that the step gives out energy. Single points in PySCF, in a triple-zeta basis with diffuse functions (quadruple zeta for CCSD(T)), on ωB97X-D3(BJ) structures, with a shared spin–orbit shift and, unless the value is vertical, zero-point energy. A member may never have been made. Each ion has the lowest form that any start reached. Other isomers weren't searched for, and may lie lower. Thresholds of attachment aren't checked against measurements."], "members": [{"member": "e⁻ + HfCl3(SMe) → HfCl2(SMe)⁻ + Cl (X = Cl)", "note": "The methods disagree on the spin of HfCl2(SMe)⁻: the triplet is lower in r²SCAN-D4, by up to 0.09 eV. The relaxed HfCl2(SMe)⁻ is taken as the singlet in every method.", "ωB97M-V": 4.2, "PBE0-D3(BJ)": 4.29, "r²SCAN-D4": 4.44, "B2GP-PLYP-D3(BJ)": 4.26, "CCSD(T)": 4.05}, {"member": "e⁻ + Hf(NMe2)3(SMe) → Hf(NMe2)2(SMe)⁻ + NMe2 (X = NMe2, dimethylamido)", "ωB97M-V": 3.93, "PBE0-D3(BJ)": 3.85, "r²SCAN-D4": 3.79, "B2GP-PLYP-D3(BJ)": 3.97}, {"member": "e⁻ + Hf(OMe)3(SMe) → Hf(OMe)2(SMe)⁻ + OCH3 (X = OMe, methoxo)", "ωB97M-V": 4.74, "PBE0-D3(BJ)": 4.62, "r²SCAN-D4": 4.68, "B2GP-PLYP-D3(BJ)": 4.8}], "agreement": {"margin": 0.05, "all methods": {"on_each_member's_sign": {"agree": 3, "disagree": 0}, "on_each_pair's_order": {"agree": 3, "disagree": 0}}, "PBE0-D3(BJ) against ωB97M-V": {"on_each_member's_sign": {"agree": 3, "disagree": 0}, "on_each_pair's_order": {"agree": 3, "disagree": 0}, "mean_difference": -0.0367, "mean_absolute_difference_as_percent_of_the_mean_size": 2.3, "mean_absolute_difference_in_changes_between_members_as_percent_of_their_mean_size": 25.9}, "r²SCAN-D4 against ωB97M-V": {"on_each_member's_sign": {"agree": 3, "disagree": 0}, "on_each_pair's_order": {"agree": 3, "disagree": 0}, "mean_difference": 0.0133, "mean_absolute_difference_as_percent_of_the_mean_size": 3.4, "mean_absolute_difference_in_changes_between_members_as_percent_of_their_mean_size": 46.9}, "B2GP-PLYP-D3(BJ) against ωB97M-V": {"on_each_member's_sign": {"agree": 3, "disagree": 0}, "on_each_pair's_order": {"agree": 3, "disagree": 0}, "mean_difference": 0.0533, "mean_absolute_difference_as_percent_of_the_mean_size": 1.2, "mean_absolute_difference_in_changes_between_members_as_percent_of_their_mean_size": 2.5}}}]}